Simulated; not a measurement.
{"formula": "W2Fe3P", "space_group": "P6_3/mmc", "property": "magnetic ground state among collinear orders", "method": {"name": "r²SCAN", "program": "dft", "known_error": "On metals of V to Ni other than oxides and halides in our tests, it told rightly whether a magnet has a net moment or is an antiferromagnet in 82 of 96, made strong magnets' net moments 14% too large on average, and gave moments to 13 of 22 that have no magnetic order. Its competing phases and elements may have used any of our builds. Put on one zero, their energies agreed within 0.13 meV per atom in nine of ten, but about one magnetic run in fifty ended in another state."}, "notes": ["The moments are spins alone, and a site's is that within a sphere whose radius is about 0.4 of its atom's shortest bond.", "The values with spin–orbit coupling rest on a further run, with no atom moved and the spins started along c. All the others leave it out.", "r²SCAN puts the magnetic metals Cr, Fe and Co too low in energy beside many of their compounds, so one that has been made can seem unstable, most of all where that element is among its competing phases.", "Plain r²SCAN's moments in the antiferromagnetic metals that we tested were about right where the measured ones are large, but 1 to 2 μB too high where those are about 2 μB or less. Plain r²SCAN also gives moments, small or large, to many metals that have no magnetic order."], "caution": "Some of these results are doubtful; see the notes after them.", "values": {"magnetic_order": "antiferromagnetic", "kind_of_order_is_decided_in_this_method": true, "net_moment_μB_per_formula_unit": 0.0, "site_moments_μB": {"W": [0.09, -0.09], "Fe": [2.49, -2.49]}, "with_spin_orbit": {"sizes_of_spin_moments_μB": {"Fe": 2.49}}, "without_it_on_the_same_k_points": {"sizes_of_spin_moments_μB": {"Fe": 2.5}}, "list_of_orders": [{"order": "the ground state's order (spins opposed in none of the Fe–Fe pairs at 2.33 Å and all of the bridged Fe–Fe pairs at 4.09 Å)", "energy_meV_per_magnetic_atom": -26}, {"order": "spins opposed in none of the Fe–Fe pairs at 2.33 Å and half of the bridged Fe–Fe pairs at 4.09 Å", "energy_meV_per_magnetic_atom": -10.1}, {"order": "parallel spins", "energy_meV_per_magnetic_atom": 0}]}, "structure": {"cell": {"a": 4.742, "c": 7.667}, "sites": [["W", "4f", "1/3", "2/3", 0.0607], ["Fe", "6h", 0.8315, 0.663, 0.25], ["P", "2a", 0, 0, 0]], "relaxed_in": "r²SCAN", "starting_structure": "a calculated one, made by putting other elements into a structure from the Materials Project or the Crystallography Open Database and relaxing it with the learned potential PET-OMat"}, "ground_state": {"method": "r²SCAN", "program": "dft", "energy_above_hull_meV_per_atom": 71}, "notes_on_the_results": {"notes": ["By their coarse meshes of k-points, the list's energies can be several meV off.", "Spins are parallel out to 2.40 Å, and opposed in all of the Fe–Fe pairs at 4.08 Å and in none at 4.11 Å. The spins form alternating (001) layers, 3.8 Å apart.", "This is the lowest state found from 14 collinear starts. The list's distances and energies, per Fe, are from rougher runs with fewer k-points, on the structure relaxed from parallel spins. With the two compared states relaxed and with the full k-points, this state lies 30 meV per Fe below parallel spins. The list leaves out further states, from +98 up."]}}